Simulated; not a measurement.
{"material": "LaOs₂ on Si(111)", "family": "metallic compounds on silicon and germanium", "design": {"semiconductor": "Si", "face": "(111)", "contact": "LaOs2"}, "name": "LaOs₂ on Si(111)", "semiconductor": "Si", "semiconductor_face": "(111)", "contact": "LaOs2", "contact_structure": "relaxed from COD 1537874", "contact_space_group": "Fd-3m", "spin": "none, so any magnetic order is left out", "terminating_element": null, "segregated_element": null, "method": "Periodic cells of alternating semiconductor and contact, each with two interfaces and its own orientation of the contact, which takes the strain. The learned potential PET-MAD chose each cell's endings and arrangement. Our DFT code then relaxed all but the semiconductor's middle in r²SCAN (PAW, 480 eV). A barrier joins r²SCAN's Fermi level to the bulk's HSE06 band edges through the electrostatic potential in that middle, with spin–orbit coupling in the valence edge. It and the interface energy are means of the cell's two interfaces. The interface energy is against the bulk semiconductor and the strained contact, whose strain energy is the learned potential's, at the chemical potentials given, and against the pure element for any added atoms. A relaxation has settled once its forces are under 0.12 eV/Å and the next step promises under 0.03 eV, or once they are under 0.35 eV/Å and two steps have gained under 0.03 eV.", "check_against_measurements": {"summary": "This method failed its comparison with measurements on such contacts. Against published barriers of 12 compound contacts on Si and Ge, half of them sputtered nitrides and most with one reading, it was 0.30 eV off (root mean square). The difference between two contacts was 0.36 eV off, which is worse than the 0.26 eV of predicting none, and had the right sign in only 7 of 18 pairs that differ by 0.2 eV or more. Three of the nitrides, including the worst miss, had an amorphous layer at the interface, which the calculation lacks, but it fails without them too. SiGe and interface energies are unchecked. So these values are this method's, and aren't known to be a real contact's.", "properties": {}}, "notes": ["every interface is clean and at 0 K; the search lets the outer 3 to 4 Å of each crystal mix, which for a reactive metal can take up most or all of the contact, as that may be only 11 Å thick", "the search is short and can miss the lowest arrangement, and the barriers have no image lowering or band bending", "the k-mesh is shifted to leave out the zone's centre, so states at a band's very edge aren't sampled; a negative barrier means that the Fermi level lies in the band, and its size is rough", "VASP supplied the band edges' small steps from the k-mesh to the true extrema, and the spin–orbit shift"], "caution": "Some of these results are doubtful; see the notes after them.", "electron_barrier_eV": 0.58, "hole_barrier_eV": 0.53, "hse06_band_gap_eV": 1.12, "interface_energy_J_per_m2": -0.89, "values_are": "means over the cells", "cells_without_a_result": 0, "barrier_standard_error_eV": 0.11, "barrier_standard_error_is": "from the difference between a cell's two interfaces", "chemical_potentials_against_the_elements_eV": {"Si": 0.0, "La": -0.05, "Os": -0.02}, "cells": [{"contact_face": "(111)", "contact_strains_percent": [5.6, 5.6], "area_angstrom2": 115.3, "formula": "La27Os43Si153", "electron_barrier_eV": 0.54, "hole_barrier_eV": 0.57, "interface_energy_J_per_m2": -0.64, "rough_electron_barriers_at_the_semiconductors_upper_and_lower_faces_from_the_field_in_its_middle_eV": [0.41, 0.68], "depth_of_the_deepest_atom_whose_bonding_differs_from_the_bulks_angstrom": 3.9, "k_mesh": [4, 4, 1], "largest_force_eV_per_angstrom": 0.097, "relaxation_settled": true, "thickest_mixed_layer_angstrom": 2.9, "contact_atoms": 70, "contact_atoms_over_3.6_angstrom_from_the_semiconductors": 33, "structure_from_the_learned_potential": {"lattice_angstrom": [[11.539, 0.0, 0.0], [-5.77, 9.993, 0.0], [-5.423, 1.116, 39.167]], "species": ["La", "Os", "Os", "La", "La", "Os", "Os", "La", "La", "La", "La", "La", "Si", "Si", "Si", "Si", "Os", "Os", "Si", "Si", "Si", "Si", "Os", "Si", "Si", "Si", "Os", "Os", "Os", "Os", "Si", "Si", "Si", "La", "Si", "Si", "Si", "Si", "Si", "Si", "Si", "Si", "Si", "Si", "Si", "Si", "Si", "Si", "Si", "Si", "Si", "Si", "Si", "Si", "Si", "Si", "Si", "Si", "Si", "Si", "Si", "Si", "Si", "Si", "Si", "Si", "Si", "Si", "Si", "Si", "Si", "Si", "Si", "Si", "Si", "Si", "Si", "Si", "Si", "Si", "Si", "Si", "Si", "Si", "Si", "Si", "Si", "Si", "Si", "Si", "Si", "Si", "Si", "Si", "Si", "Si", "Si", "Si", "Si", "Si", "Si", "Si", "Si", "Si", "Si", "Si", "Si", "Si", "Si", "Si", "Si", "Si", "Si", "Si", "Si", "Si", "Si", "Si", "Si", "Si", "Si", "Si", "Si", "Si", "Si", "Si", "Si", "Si", "Si", "Si", "Si", "Si", "Si", "Si", "Si", "Si", "Si", "Si", "Si", "Si", "Si", "Si", "Si", "Si", "Si", "Si", "Si", "Si", "Si", "Si", "Si", "Si", "Si", "Si", "Si", "Si", "Si", "Si", "Si", "Si", "Si", "Si", "Si", "Si", "Si", "Si", "La", "La", "Si", "La", "Si", "Si", "Si", "Si", "Si", "La", "La", "Os", "Os", "Os", "Os", "La", "La", "Si", "La", "La", "La", "Os", "Os", "Os", "Os", "Os", "Os", "Os", "Os", "Os", "Os", "Os", "Os", "La", "La", "La", "La", "Os", "Os", "Os", "Os", "La", "La", "La", "La", "Os", "Os", "Os", "Os", "Os", "Os", "Os", "Os", "Os", "Os", "Os", "Os"], "cartesian_positions_angstrom": [[-0.518, 5.192, -15.138], [2.585, 3.391, -15.378], [5.452, 8.588, -15.463], [2.496, 0.214, -15.108], [5.32, 5.164, -14.948], [-0.485, 8.453, -14.603], [8.216, 3.533, -14.43], [8.253, 0.146, -14.745], [5.456, 1.793, -13.697], [-3.546, 6.93, -13.82], [-0.487, 1.919, -13.766], [2.4, 6.662, -13.493], [-0.752, 6.915, -12.684], [5.33, 8.768, -13.059], [-2.144, 4.574, -12.539], [0.579, 9.087, -12.509], [2.616, 3.217, -12.822], [-1.901, 9.273, -12.234], [0.663, 4.4, -12.211], [2.045, 0.844, -12.268], [8.253, 2.426, -12.076], [4.497, 4.449, -12.093], [6.886, 4.446, -12.055], [3.596, 9.12, -11.482], [3.853, 1.904, -11.097], [-3.849, 8.631, -11.148], [-1.03, 3.282, -10.849], [7.376, 0.457, -10.822], [0.073, 0.258, -10.924], [0.303, 7.52, -10.676], [6.127, 2.673, -10.567], [8.074, 6.017, -10.628], [1.315, 2.541, -10.579], [5.4, 6.913, -10.539], [-1.143, 5.641, -10.36], [2.573, 7.08, -10.39], [-0.713, 9.661, -10.208], [9.513, 1.257, -10.18], [-1.774, 3.331, -8.413], [-5.735, 9.994, -8.479], [7.671, 0.13, -8.369], [-0.04, 6.77, -8.305], [5.819, 3.31, -8.276], [1.9, 3.258, -8.324], [7.656, 6.604, -8.26], [-1.828, 10.006, -8.144], [3.62, 6.688, -8.169], [3.833, 4.406, -7.542], [7.776, 4.372, -7.501], [0.062, 4.49, -7.476], [1.922, 1.07, -7.481], [5.689, 7.789, -7.506], [9.686, 1.11, -7.469], [-1.98, 7.771, -7.439], [1.815, 7.925, -7.411], [5.808, 1.162, -7.372], [7.693, 4.442, -5.104], [5.77, 7.773, -5.104], [9.616, 1.11, -5.104], [0.0, 4.442, -5.104], [-1.923, 7.773, -5.104], [1.923, 1.11, -5.104], [3.846, 4.442, -5.104], [1.923, 7.773, -5.104], [5.77, 1.11, -5.104], [-1.923, 5.552, -4.318], [-3.846, 8.883, -4.318], [0.0, 2.221, -4.318], [1.923, 5.552, -4.318], [0.0, 8.883, -4.318], [3.846, 2.221, -4.318], [5.77, 5.552, -4.318], [3.846, 8.883, -4.318], [7.693, 2.221, -4.318], [-1.923, 5.552, -1.963], [-3.846, 8.883, -1.963], [0.0, 2.221, -1.963], [1.923, 5.552, -1.963], [0.0, 8.883, -1.963], [3.846, 2.221, -1.963], [5.77, 5.552, -1.963], [3.846, 8.883, -1.963], [7.693, 2.221, -1.963], [0.0, 6.662, -1.178], [-1.923, 9.993, -1.178], [1.923, 3.331, -1.178], [3.846, 6.662, -1.178], [1.923, 9.993, -1.178], [5.77, 3.331, -1.178], [-3.846, 6.662, -1.178], [0.0, 0.0, -1.178], [-1.923, 3.331, -1.178], [0.0, 6.662, 1.178], [-1.923, 9.993, 1.178], [1.923, 3.331, 1.178], [3.846, 6.662, 1.178], [1.923, 9.993, 1.178], [5.77, 3.331, 1.178], [-3.846, 6.662, 1.178], [5.77, 9.993, 1.178], [-1.923, 3.331, 1.178], [1.923, 7.773, 1.963], [5.77, 1.11, 1.963], [3.846, 4.442, 1.963], [5.77, 7.773, 1.963], [9.616, 1.11, 1.963], [7.693, 4.442, 1.963], [-1.923, 7.773, 1.963], [1.923, 1.11, 1.963], [0.0, 4.442, 1.963], [1.923, 7.773, 4.318], [5.77, 1.11, 4.318], [3.846, 4.442, 4.318], [5.77, 7.773, 4.318], [9.616, 1.11, 4.318], [7.693, 4.442, 4.318], [-1.923, 7.773, 4.318], [1.923, 1.11, 4.318], [0.0, 4.442, 4.318], [3.846, 8.883, 5.104], [7.693, 2.221, 5.104], [5.77, 5.552, 5.104], [-3.846, 8.883, 5.104], [0.0, 2.221, 5.104], [-1.923, 5.552, 5.104], [0.0, 8.883, 5.104], [3.846, 2.221, 5.104], [1.923, 5.552, 5.104], [3.833, 8.898, 7.444], [-1.969, 5.538, 7.448], [-0.004, 2.212, 7.457], [1.927, 5.525, 7.461], [5.814, 5.546, 7.46], [-0.015, 8.907, 7.465], [7.656, 2.248, 7.47], [-3.832, 8.879, 7.476], [3.834, 2.2, 7.489], [-0.039, 6.649, 8.11], [3.888, 6.656, 8.143], [5.769, 9.982, 8.219], [7.689, 0.038, 8.234], [9.613, 3.314, 8.245], [1.908, 3.299, 8.284], [5.724, 3.345, 8.301], [-3.834, 6.685, 8.335], [-1.934, 9.983, 8.343], [-0.035, 6.646, 10.405], [3.933, 6.679, 10.457], [5.753, 9.959, 10.563], [7.698, 0.088, 10.588], [-1.916, 3.31, 10.608], [1.86, 3.246, 10.667], [5.714, 3.308, 10.692], [-3.766, 6.683, 10.753], [-1.886, 9.945, 10.762], [1.938, 7.777, 10.902], [3.711, 4.521, 11.354], [7.66, 4.429, 11.394], [0.018, 4.519, 11.419], [5.776, 7.789, 11.477], [9.665, 1.048, 11.511], [1.847, 0.994, 11.528], [5.809, 1.088, 11.551], [-1.75, 7.715, 11.635], [1.797, 7.301, 13.092], [2.898, 5.216, 13.555], [-2.069, 3.587, 13.579], [3.919, 2.054, 13.679], [0.533, 5.251, 13.781], [5.866, 5.212, 13.882], [5.641, 8.406, 13.832], [-0.403, 7.512, 13.882], [1.232, 0.558, 13.909], [10.077, 0.551, 13.926], [7.014, 2.354, 15.012], [-3.026, 8.024, 15.258], [2.905, 8.109, 15.659], [-0.485, 6.063, 15.813], [5.756, 7.0, 15.821], [2.55, 1.073, 15.875], [8.89, 1.28, 15.847], [0.014, 2.851, 15.776], [-0.153, 9.778, 16.373], [5.352, 3.09, 16.524], [2.738, 4.655, 16.546], [8.449, 4.706, 16.732], [5.805, 9.695, 16.777], [7.071, 2.132, 18.015], [5.581, 4.896, 18.11], [-1.557, 7.326, 18.107], [3.961, 1.992, 18.169], [0.973, 7.034, 18.161], [-2.813, 9.617, 18.166], [2.687, 9.861, 18.189], [7.015, 7.106, 18.254], [4.28, 7.096, 18.223], [-0.062, 4.712, 18.233], [9.824, 2.103, 18.261], [1.425, 2.243, 18.26], [5.647, 9.65, 19.894], [8.466, 4.687, 19.896], [-0.209, 9.679, 19.873], [2.744, 4.642, 19.85], [5.632, 2.98, 19.922], [2.596, 8.012, 19.87], [-0.212, 2.973, 20.086], [-3.129, 7.944, 20.154], [8.471, 1.341, 20.857], [5.49, 6.359, 20.903], [2.654, 1.333, 20.989], [-0.219, 6.312, 20.901], [5.541, 1.759, 22.347], [2.658, 6.191, 22.594], [-0.109, 1.211, 22.571], [-3.102, 6.565, 22.478], [6.828, 3.841, 22.362], [4.232, 8.885, 22.516], [1.424, 3.883, 22.675], [-1.89, 8.708, 22.554], [4.135, 3.8, 22.613], [1.803, 8.503, 22.335], [-1.023, 3.515, 22.447], [-4.4, 8.831, 22.606]]}, "structure_relaxed_in_r2scan": {"lattice_angstrom": [[11.539, 0.0, 0.0], [-5.77, 9.993, 0.0], [-5.423, 1.28, 39.115]], "species": ["La", "Os", "Os", "La", "La", "Os", "Os", "La", "La", "La", "La", "La", "Si", "Si", "Si", "Si", "Os", "Os", "Si", "Si", "Si", "Si", "Os", "Si", "Si", "Si", "Os", "Os", "Os", "Os", "Si", "Si", "Si", "La", "Si", "Si", "Si", "Si", "Si", "Si", "Si", "Si", "Si", "Si", "Si", "Si", "Si", "Si", "Si", "Si", "Si", "Si", "Si", "Si", "Si", "Si", "Si", "Si", "Si", "Si", "Si", "Si", "Si", "Si", "Si", "Si", "Si", "Si", "Si", "Si", "Si", "Si", "Si", "Si", "Si", "Si", "Si", "Si", "Si", "Si", "Si", "Si", "Si", "Si", "Si", "Si", "Si", "Si", "Si", "Si", "Si", "Si", "Si", "Si", "Si", "Si", "Si", "Si", "Si", "Si", "Si", "Si", "Si", "Si", "Si", "Si", "Si", "Si", "Si", "Si", "Si", "Si", "Si", "Si", "Si", "Si", "Si", "Si", "Si", "Si", "Si", "Si", "Si", "Si", "Si", "Si", "Si", "Si", "Si", "Si", "Si", "Si", "Si", "Si", "Si", "Si", "Si", "Si", "Si", "Si", "Si", "Si", "Si", "Si", "Si", "Si", "Si", "Si", "Si", "Si", "Si", "Si", "Si", "Si", "Si", "Si", "Si", "Si", "Si", "Si", "Si", "Si", "Si", "Si", "Si", "Si", "La", "La", "Si", "La", "Si", "Si", "Si", "Si", "Si", "La", "La", "Os", "Os", "Os", "Os", "La", "La", "Si", "La", "La", "La", "Os", "Os", "Os", "Os", "Os", "Os", "Os", "Os", "Os", "Os", "Os", "Os", "La", "La", "La", "La", "Os", "Os", "Os", "Os", "La", "La", "La", "La", "Os", "Os", "Os", "Os", "Os", "Os", "Os", "Os", "Os", "Os", "Os", "Os"], "cartesian_positions_angstrom": [[-0.53, 5.112, -15.171], [2.648, 3.341, -15.291], [5.451, 8.541, -15.602], [2.562, 0.104, -15.093], [5.37, 5.064, -15.003], [-0.488, 8.398, -14.606], [8.2, 3.395, -14.379], [8.257, 0.021, -14.754], [5.458, 1.732, -13.653], [-3.536, 6.82, -13.854], [-0.463, 1.937, -13.863], [2.379, 6.559, -13.534], [-0.735, 6.809, -12.697], [5.372, 8.698, -13.167], [-2.151, 4.498, -12.545], [0.572, 8.994, -12.527], [2.613, 3.191, -12.782], [-1.905, 9.24, -12.25], [0.646, 4.356, -12.198], [2.069, 0.839, -12.236], [8.265, 2.371, -12.055], [4.524, 4.445, -12.105], [6.887, 4.332, -11.986], [3.686, 9.123, -11.518], [3.85, 1.907, -11.045], [-3.898, 8.596, -11.22], [-1.064, 3.248, -10.814], [7.403, 0.372, -10.835], [0.085, 0.289, -10.906], [0.266, 7.471, -10.676], [6.154, 2.553, -10.528], [8.045, 5.99, -10.632], [1.257, 2.5, -10.568], [5.39, 6.924, -10.543], [-1.214, 5.627, -10.365], [2.552, 7.213, -10.408], [-0.704, 9.606, -10.224], [9.512, 1.205, -10.146], [-1.794, 3.315, -8.402], [-5.745, 10.001, -8.466], [7.691, 0.121, -8.361], [-0.04, 6.748, -8.305], [5.808, 3.283, -8.286], [1.888, 3.25, -8.34], [7.638, 6.614, -8.272], [-1.83, 10.014, -8.167], [3.611, 6.712, -8.177], [3.818, 4.406, -7.57], [7.761, 4.37, -7.507], [0.04, 4.476, -7.479], [1.912, 1.068, -7.476], [5.67, 7.802, -7.502], [9.681, 1.114, -7.448], [-1.979, 7.764, -7.446], [1.8, 7.922, -7.409], [5.825, 1.145, -7.366], [7.693, 4.442, -5.104], [5.77, 7.773, -5.104], [9.616, 1.11, -5.104], [0.0, 4.442, -5.104], [-1.923, 7.773, -5.104], [1.923, 1.11, -5.104], [3.846, 4.442, -5.104], [1.923, 7.773, -5.104], [5.77, 1.11, -5.104], [-1.923, 5.552, -4.318], [-3.846, 8.883, -4.318], [0.0, 2.221, -4.318], [1.923, 5.552, -4.318], [0.0, 8.883, -4.318], [3.846, 2.221, -4.318], [5.77, 5.552, -4.318], [3.846, 8.883, -4.318], [7.693, 2.221, -4.318], [-1.923, 5.552, -1.963], [-3.846, 8.883, -1.963], [0.0, 2.221, -1.963], [1.923, 5.552, -1.963], [0.0, 8.883, -1.963], [3.846, 2.221, -1.963], [5.77, 5.552, -1.963], [3.846, 8.883, -1.963], [7.693, 2.221, -1.963], [0.0, 6.662, -1.178], [-1.923, 9.993, -1.178], [1.923, 3.331, -1.178], [3.846, 6.662, -1.178], [1.923, 9.993, -1.178], [5.77, 3.331, -1.178], [-3.846, 6.662, -1.178], [0.0, 0.0, -1.178], [-1.923, 3.331, -1.178], [0.0, 6.662, 1.178], [-1.923, 9.993, 1.178], [1.923, 3.331, 1.178], [3.846, 6.662, 1.178], [1.923, 9.993, 1.178], [5.77, 3.331, 1.178], [-3.846, 6.662, 1.178], [5.77, 9.993, 1.178], [-1.923, 3.331, 1.178], [1.923, 7.773, 1.963], [5.77, 1.11, 1.963], [3.846, 4.442, 1.963], [5.77, 7.773, 1.963], [9.616, 1.11, 1.963], [7.693, 4.442, 1.963], [-1.923, 7.773, 1.963], [1.923, 1.11, 1.963], [0.0, 4.442, 1.963], [1.923, 7.773, 4.318], [5.77, 1.11, 4.318], [3.846, 4.442, 4.318], [5.77, 7.773, 4.318], [9.616, 1.11, 4.318], [7.693, 4.442, 4.318], [-1.923, 7.773, 4.318], [1.923, 1.11, 4.318], [0.0, 4.442, 4.318], [3.846, 8.883, 5.104], [7.693, 2.221, 5.104], [5.77, 5.552, 5.104], [-3.846, 8.883, 5.104], [0.0, 2.221, 5.104], [-1.923, 5.552, 5.104], [0.0, 8.883, 5.104], [3.846, 2.221, 5.104], [1.923, 5.552, 5.104], [3.839, 8.902, 7.449], [-1.96, 5.539, 7.446], [0.004, 2.212, 7.455], [1.93, 5.533, 7.463], [5.831, 5.543, 7.449], [-0.004, 8.914, 7.47], [7.661, 2.249, 7.472], [-3.824, 8.888, 7.465], [3.837, 2.197, 7.483], [-0.036, 6.656, 8.124], [3.906, 6.654, 8.127], [5.779, 9.984, 8.229], [7.698, 0.045, 8.261], [9.622, 3.315, 8.239], [1.915, 3.304, 8.273], [5.723, 3.346, 8.296], [-3.824, 6.697, 8.314], [-1.93, 9.984, 8.342], [-0.043, 6.658, 10.428], [3.951, 6.671, 10.439], [5.773, 9.952, 10.581], [7.702, 0.1, 10.625], [-1.91, 3.305, 10.6], [1.861, 3.253, 10.651], [5.735, 3.29, 10.68], [-3.746, 6.682, 10.718], [-1.866, 9.968, 10.747], [1.958, 7.775, 10.88], [3.729, 4.51, 11.341], [7.665, 4.436, 11.406], [0.028, 4.519, 11.426], [5.798, 7.772, 11.497], [9.688, 1.033, 11.544], [1.866, 1.004, 11.546], [5.813, 1.096, 11.614], [-1.762, 7.751, 11.642], [1.884, 7.281, 13.066], [2.901, 5.172, 13.548], [-2.102, 3.507, 13.565], [3.936, 2.099, 13.762], [0.537, 5.263, 13.793], [5.864, 5.098, 13.957], [5.681, 8.37, 13.864], [-0.264, 7.532, 13.937], [1.237, 0.522, 13.916], [10.175, 0.524, 13.969], [7.092, 2.372, 15.161], [-2.964, 8.02, 15.179], [2.879, 8.148, 15.662], [-0.388, 6.121, 15.877], [5.856, 6.97, 15.883], [2.641, 1.022, 15.883], [8.966, 1.239, 15.952], [0.064, 2.861, 15.793], [-0.099, 9.812, 16.321], [5.3, 3.181, 16.48], [2.691, 4.769, 16.524], [8.552, 4.654, 16.721], [5.904, 9.648, 16.847], [7.071, 2.147, 17.844], [5.625, 4.991, 18.068], [-1.503, 7.329, 17.963], [4.006, 2.067, 18.152], [1.002, 7.072, 18.163], [-2.752, 9.621, 18.17], [2.787, 9.919, 18.258], [7.205, 7.054, 18.196], [4.175, 7.044, 18.15], [-0.063, 4.713, 18.274], [9.964, 2.069, 18.308], [1.485, 2.253, 18.276], [5.663, 9.634, 19.918], [8.482, 4.704, 19.846], [-0.186, 9.744, 19.808], [2.738, 4.68, 19.844], [5.589, 3.024, 19.928], [2.607, 8.015, 19.86], [-0.13, 3.019, 20.122], [-3.105, 8.051, 20.154], [8.499, 1.389, 20.828], [5.536, 6.374, 20.839], [2.662, 1.342, 20.975], [-0.264, 6.383, 20.824], [5.577, 1.92, 22.234], [2.677, 6.258, 22.518], [-0.096, 1.3, 22.57], [-3.132, 6.546, 22.412], [6.945, 3.949, 22.351], [4.217, 8.906, 22.471], [1.432, 3.938, 22.679], [-1.891, 8.742, 22.439], [4.106, 3.854, 22.509], [1.816, 8.541, 22.275], [-0.983, 3.588, 22.436], [-4.435, 8.845, 22.558]]}}, {"contact_face": "(111)", "contact_strains_percent": [-6.8, -6.8], "area_angstrom2": 89.7, "formula": "La27Os42Si104", "electron_barrier_eV": 0.62, "hole_barrier_eV": 0.49, "interface_energy_J_per_m2": -1.14, "rough_electron_barriers_at_the_semiconductors_upper_and_lower_faces_from_the_field_in_its_middle_eV": [0.47, 0.78], "k_mesh": [4, 4, 1], "largest_force_eV_per_angstrom": 0.117, "relaxation_settled": true, "thickest_mixed_layer_angstrom": 2.5, "contact_atoms": 69, "contact_atoms_over_3.6_angstrom_from_the_semiconductors": 32, "structure_from_the_learned_potential": {"lattice_angstrom": [[-1.923, 9.993, 0.0], [-7.693, -6.662, 0.0], [-2.834, -3.379, 38.825]], "species": ["La", "La", "La", "La", "Os", "Os", "Os", "La", "La", "La", "La", "Si", "Si", "Si", "Si", "Os", "Os", "Si", "Os", "Si", "Os", "Os", "Os", "Si", "Si", "Si", "Si", "Si", "Si", "Os", "La", "Si", "Si", "Si", "Si", "Si", "Si", "Si", "Si", "Si", "Si", "Si", "Si", "Si", "Si", "Si", "Si", "Si", "Si", "Si", "Si", "Si", "Si", "Si", "Si", "Si", "Si", "Si", "Si", "Si", "Si", "Si", "Si", "Si", "Si", "Si", "Si", "Si", "Si", "Si", "Si", "Si", "Si", "Si", "Si", "Si", "Si", "Si", "Si", "Si", "Si", "Si", "Si", "Si", "Si", "Si", "Si", "Si", "Si", "Si", "Si", "Si", "Si", "Si", "Si", "Si", "Si", "Si", "Si", "Si", "Si", "Si", "Si", "Si", "Si", "Si", "Si", "Si", "Si", "Si", "Si", "Si", "Si", "Si", "Si", "Si", "Si", "Si", "La", "La", "La", "La", "Os", "La", "Os", "Si", "Os", "Si", "Si", "La", "Si", "Si", "Os", "La", "Os", "Os", "Os", "La", "Os", "Os", "Os", "Os", "Os", "La", "La", "Os", "Os", "Os", "Os", "La", "La", "La", "La", "Os", "Os", "Os", "Os", "La", "La", "La", "La", "Os", "Os", "Os", "Os", "Os", "Os", "Os", "Os", "Os", "Os", "Os", "Os"], "cartesian_positions_angstrom": [[-1.561, -1.358, -15.746], [-4.84, -4.125, -15.586], [-6.352, 0.865, -15.301], [-2.571, 4.338, -15.344], [-3.297, 1.561, -15.097], [-8.205, 2.929, -15.188], [-7.099, -2.172, -14.748], [-4.193, -0.818, -13.97], [-5.362, 3.65, -13.819], [-0.417, 1.467, -13.938], [-1.5, 6.902, -13.464], [-3.13, 2.167, -12.692], [-0.646, 4.143, -12.744], [-5.695, -3.075, -12.822], [-8.052, 2.902, -12.845], [-3.074, -3.363, -12.728], [-6.621, -0.741, -12.151], [-1.876, -1.305, -12.218], [-2.883, 4.576, -11.903], [-5.077, 1.0, -11.524], [-5.352, -5.289, -11.616], [-1.77, 9.015, -11.016], [-2.646, 0.607, -10.939], [-5.029, 4.98, -11.02], [-0.85, 5.226, -10.634], [-3.14, 6.806, -10.733], [-2.048, 2.945, -10.379], [-7.659, 0.788, -10.554], [-6.287, 2.854, -10.482], [-7.114, -3.333, -10.779], [-4.351, -1.963, -10.41], [-0.276, 1.244, -10.481], [-6.05, -3.432, -8.447], [-3.63, 0.21, -8.506], [-1.874, 9.899, -8.375], [-3.867, 6.665, -8.365], [-5.807, 3.288, -8.21], [-7.684, 0.041, -8.249], [-1.969, 3.341, -8.086], [-7.738, -2.176, -7.432], [-3.916, 4.46, -7.474], [-3.903, -2.166, -7.521], [-5.668, 1.07, -7.479], [-7.722, 4.409, -7.467], [-1.793, 1.101, -7.416], [-1.946, 7.743, -7.452], [-7.693, -2.221, -5.104], [-1.923, 7.773, -5.104], [-5.77, 1.11, -5.104], [-7.693, 4.442, -5.104], [-1.923, 1.11, -5.104], [-3.846, 4.442, -5.104], [-3.846, -2.221, -5.104], [-5.77, -1.11, -4.318], [-7.693, 2.221, -4.318], [-3.846, 2.221, -4.318], [-5.77, 5.552, -4.318], [-7.693, -4.442, -4.318], [-1.923, 5.552, -4.318], [-1.923, -1.11, -4.318], [-5.77, -1.11, -1.963], [-7.693, 2.221, -1.963], [-3.846, 2.221, -1.963], [-5.77, 5.552, -1.963], [-7.693, -4.442, -1.963], [-1.923, 5.552, -1.963], [-1.923, -1.11, -1.963], [-3.846, 0.0, -1.178], [-5.77, 3.331, -1.178], [-1.923, 3.331, -1.178], [-3.846, 6.662, -1.178], [-5.77, -3.331, -1.178], [-7.693, 0.0, -1.178], [-1.923, 9.993, -1.178], [-3.846, 0.0, 1.178], [-5.77, 3.331, 1.178], [-1.923, 3.331, 1.178], [-3.846, 6.662, 1.178], [-5.77, -3.331, 1.178], [-7.693, 0.0, 1.178], [-1.923, 9.993, 1.178], [-1.923, 1.11, 1.963], [-3.846, 4.442, 1.963], [-7.693, -2.221, 1.963], [-1.923, 7.773, 1.963], [-3.846, -2.221, 1.963], [-5.77, 1.11, 1.963], [-7.693, 4.442, 1.963], [-1.923, 1.11, 4.318], [-3.846, 4.442, 4.318], [-7.693, -2.221, 4.318], [-1.923, 7.773, 4.318], [-3.846, -2.221, 4.318], [-5.77, 1.11, 4.318], [-7.693, 4.442, 4.318], [-7.693, -4.442, 5.104], [-1.923, 5.552, 5.104], [-5.77, -1.11, 5.104], [-7.693, 2.221, 5.104], [-1.923, -1.11, 5.104], [-3.846, 2.221, 5.104], [-5.77, 5.552, 5.104], [-1.956, 5.608, 7.413], [-7.644, 2.276, 7.397], [-5.809, 5.502, 7.407], [-5.701, -1.11, 7.503], [-1.963, -1.182, 7.523], [-3.77, 2.207, 7.533], [-7.777, -4.408, 7.479], [-7.715, 0.069, 8.123], [-3.908, 6.555, 8.281], [-5.741, 3.305, 8.249], [-1.916, 9.964, 8.226], [-5.819, -3.41, 8.272], [-1.892, 3.536, 8.446], [-3.746, -0.054, 8.655], [-0.622, 7.17, 10.353], [-8.722, 2.834, 10.407], [-3.884, 2.543, 10.659], [-6.109, -1.377, 10.548], [-1.622, -2.041, 10.88], [-6.142, 5.259, 10.607], [-1.559, 4.949, 10.894], [-8.187, -4.559, 10.754], [-3.834, -0.332, 11.217], [-6.701, 2.356, 11.604], [-8.483, 3.731, 12.648], [-2.985, 4.787, 12.752], [-4.008, -2.589, 12.828], [-8.398, 0.695, 13.472], [-0.24, 4.399, 12.793], [-5.005, 1.052, 13.012], [-3.753, 6.764, 13.929], [-2.281, -0.131, 13.692], [-6.113, -3.847, 13.102], [-3.417, 2.681, 14.062], [-5.742, -1.113, 13.668], [-5.892, 4.154, 14.14], [-7.28, -6.25, 14.981], [-2.407, 4.94, 15.199], [-2.511, 8.257, 15.742], [-0.967, 2.691, 14.287], [-7.364, -1.939, 15.347], [-4.039, -2.986, 15.841], [-5.168, 0.651, 16.012], [-4.245, 3.835, 16.513], [-6.79, -4.257, 16.35], [-8.454, -0.021, 16.604], [-2.606, -0.912, 16.979], [-1.95, 1.931, 17.015], [-6.324, -1.876, 18.487], [-3.204, 6.209, 18.248], [-7.343, 2.964, 17.654], [-8.079, 0.254, 18.986], [-4.25, 3.47, 18.923], [-7.087, -4.66, 18.815], [-3.418, -1.627, 19.18], [-10.321, 2.657, 19.446], [-6.155, 5.694, 19.398], [-9.172, -2.856, 19.876], [-4.7, 0.766, 19.66], [-7.17, -0.851, 21.534], [-3.341, 2.394, 21.912], [-8.175, 4.083, 20.923], [-4.244, 7.408, 21.496], [-7.585, 1.619, 21.022], [-3.791, 4.845, 21.403], [-6.664, -3.406, 21.49], [-2.765, -0.149, 21.913], [-9.544, -0.06, 21.35], [-5.672, 3.145, 21.074], [-8.512, -5.107, 21.778], [-4.707, -1.771, 21.589]]}, "structure_relaxed_in_r2scan": {"lattice_angstrom": [[-1.923, 9.993, 0.0], [-7.693, -6.662, 0.0], [-2.769, -3.391, 39.075]], "species": ["La", "La", "La", "La", "Os", "Os", "Os", "La", "La", "La", "La", "Si", "Si", "Si", "Si", "Os", "Os", "Si", "Os", "Si", "Os", "Os", "Os", "Si", "Si", "Si", "Si", "Si", "Si", "Os", "La", "Si", "Si", "Si", "Si", "Si", "Si", "Si", "Si", "Si", "Si", "Si", "Si", "Si", "Si", "Si", "Si", "Si", "Si", "Si", "Si", "Si", "Si", "Si", "Si", "Si", "Si", "Si", "Si", "Si", "Si", "Si", "Si", "Si", "Si", "Si", "Si", "Si", "Si", "Si", "Si", "Si", "Si", "Si", "Si", "Si", "Si", "Si", "Si", "Si", "Si", "Si", "Si", "Si", "Si", "Si", "Si", "Si", "Si", "Si", "Si", "Si", "Si", "Si", "Si", "Si", "Si", "Si", "Si", "Si", "Si", "Si", "Si", "Si", "Si", "Si", "Si", "Si", "Si", "Si", "Si", "Si", "Si", "Si", "Si", "Si", "Si", "Si", "La", "La", "La", "La", "Os", "La", "Os", "Si", "Os", "Si", "Si", "La", "Si", "Si", "Os", "La", "Os", "Os", "Os", "La", "Os", "Os", "Os", "Os", "Os", "La", "La", "Os", "Os", "Os", "Os", "La", "La", "La", "La", "Os", "Os", "Os", "Os", "La", "La", "La", "La", "Os", "Os", "Os", "Os", "Os", "Os", "Os", "Os", "Os", "Os", "Os", "Os"], "cartesian_positions_angstrom": [[-1.463, -1.22, -15.936], [-4.931, -4.115, -15.725], [-6.409, 0.809, -15.38], [-2.462, 4.269, -15.468], [-3.333, 1.626, -15.176], [-8.135, 2.951, -15.235], [-7.04, -2.229, -14.795], [-4.166, -0.812, -14.058], [-5.383, 3.758, -13.96], [-0.386, 1.467, -13.972], [-1.55, 6.876, -13.46], [-3.133, 2.207, -12.78], [-0.58, 4.165, -12.796], [-5.68, -3.057, -12.854], [-8.03, 2.877, -12.894], [-3.142, -3.382, -12.65], [-6.624, -0.732, -12.157], [-1.919, -1.332, -12.202], [-2.87, 4.549, -11.892], [-5.061, 0.968, -11.518], [-5.396, -5.376, -11.532], [-1.782, 8.975, -11.088], [-2.655, 0.619, -11.064], [-5.032, 4.858, -11.12], [-0.815, 5.198, -10.656], [-3.159, 6.769, -10.729], [-1.948, 2.91, -10.412], [-7.657, 0.771, -10.53], [-6.274, 2.791, -10.451], [-7.079, -3.368, -10.83], [-4.382, -1.921, -10.43], [-0.222, 1.186, -10.508], [-6.052, -3.431, -8.462], [-3.641, 0.185, -8.489], [-1.885, 9.918, -8.354], [-3.827, 6.683, -8.359], [-5.804, 3.282, -8.187], [-7.682, 0.026, -8.231], [-1.98, 3.326, -8.119], [-7.747, -2.198, -7.429], [-3.898, 4.472, -7.474], [-3.904, -2.178, -7.532], [-5.659, 1.056, -7.47], [-7.727, 4.425, -7.464], [-1.816, 1.102, -7.412], [-1.932, 7.753, -7.444], [-7.693, -2.221, -5.104], [-1.923, 7.773, -5.104], [-5.77, 1.11, -5.104], [-7.693, 4.442, -5.104], [-1.923, 1.11, -5.104], [-3.846, 4.442, -5.104], [-3.846, -2.221, -5.104], [-5.77, -1.11, -4.318], [-7.693, 2.221, -4.318], [-3.846, 2.221, -4.318], [-5.77, 5.552, -4.318], [-7.693, -4.442, -4.318], [-1.923, 5.552, -4.318], [-1.923, -1.11, -4.318], [-5.77, -1.11, -1.963], [-7.693, 2.221, -1.963], [-3.846, 2.221, -1.963], [-5.77, 5.552, -1.963], [-7.693, -4.442, -1.963], [-1.923, 5.552, -1.963], [-1.923, -1.11, -1.963], [-3.846, 0.0, -1.178], [-5.77, 3.331, -1.178], [-1.923, 3.331, -1.178], [-3.846, 6.662, -1.178], [-5.77, -3.331, -1.178], [-7.693, 0.0, -1.178], [-1.923, 9.993, -1.178], [-3.846, 0.0, 1.178], [-5.77, 3.331, 1.178], [-1.923, 3.331, 1.178], [-3.846, 6.662, 1.178], [-5.77, -3.331, 1.178], [-7.693, 0.0, 1.178], [-1.923, 9.993, 1.178], [-1.923, 1.11, 1.963], [-3.846, 4.442, 1.963], [-7.693, -2.221, 1.963], [-1.923, 7.773, 1.963], [-3.846, -2.221, 1.963], [-5.77, 1.11, 1.963], [-7.693, 4.442, 1.963], [-1.923, 1.11, 4.318], [-3.846, 4.442, 4.318], [-7.693, -2.221, 4.318], [-1.923, 7.773, 4.318], [-3.846, -2.221, 4.318], [-5.77, 1.11, 4.318], [-7.693, 4.442, 4.318], [-7.693, -4.442, 5.104], [-1.923, 5.552, 5.104], [-5.77, -1.11, 5.104], [-7.693, 2.221, 5.104], [-1.923, -1.11, 5.104], [-3.846, 2.221, 5.104], [-5.77, 5.552, 5.104], [-1.949, 5.63, 7.412], [-7.634, 2.293, 7.396], [-5.785, 5.498, 7.396], [-5.676, -1.098, 7.497], [-1.98, -1.165, 7.517], [-3.742, 2.172, 7.545], [-7.784, -4.408, 7.467], [-7.688, 0.081, 8.105], [-3.907, 6.567, 8.295], [-5.704, 3.298, 8.243], [-1.922, 9.967, 8.223], [-5.816, -3.404, 8.231], [-1.888, 3.552, 8.436], [-3.749, -0.109, 8.736], [-0.598, 7.172, 10.356], [-8.741, 2.832, 10.422], [-3.874, 2.568, 10.674], [-6.196, -1.458, 10.558], [-1.6, -2.149, 10.969], [-6.241, 5.254, 10.534], [-1.49, 4.836, 11.073], [-8.181, -4.529, 10.793], [-3.965, -0.475, 11.29], [-6.726, 2.31, 11.562], [-8.53, 3.658, 12.705], [-2.855, 4.607, 12.969], [-4.053, -2.62, 12.767], [-8.344, 0.614, 13.472], [-0.153, 4.314, 12.947], [-5.037, 1.016, 13.025], [-3.855, 6.654, 13.789], [-2.293, -0.127, 13.701], [-6.121, -3.979, 13.084], [-3.496, 2.582, 14.31], [-5.727, -1.16, 13.73], [-5.867, 4.011, 14.04], [-7.418, -6.446, 14.997], [-2.301, 4.961, 15.333], [-2.509, 7.962, 15.655], [-0.985, 2.713, 14.54], [-7.311, -1.981, 15.457], [-3.976, -3.117, 15.748], [-5.139, 0.488, 16.071], [-4.079, 3.732, 16.553], [-6.834, -4.405, 16.398], [-8.334, -0.09, 16.738], [-2.402, -1.181, 17.05], [-1.902, 1.755, 17.27], [-6.208, -1.972, 18.536], [-3.084, 6.218, 18.373], [-7.288, 2.935, 17.613], [-7.948, 0.249, 19.078], [-4.26, 3.465, 18.932], [-6.909, -4.754, 18.846], [-3.275, -1.533, 19.275], [-10.13, 2.591, 19.638], [-6.051, 5.686, 19.493], [-9.042, -2.743, 20.056], [-4.856, 0.78, 19.82], [-7.087, -0.802, 21.675], [-3.273, 2.378, 21.933], [-8.061, 4.129, 21.121], [-4.161, 7.458, 21.611], [-7.493, 1.661, 21.273], [-3.714, 4.904, 21.51], [-6.554, -3.399, 21.634], [-2.676, -0.069, 21.928], [-9.44, -0.047, 21.524], [-5.562, 3.205, 21.259], [-8.446, -5.097, 21.868], [-4.622, -1.787, 21.692]]}}], "notes_on_the_results": {"notes": ["in all of its cells the two crystals have mixed, so the interface isn't abrupt: the barrier there is that of the mixed layer found, and not of the contact's own crystal and face, and the interface energy includes the heat of that reaction, as far as this thin cell and short search let it go"]}, "run_times": ["structure search with the learned potential PET-MAD, 3 runs (173 to 223 atoms): 689 to 1,192 s each on 16 vCPUs (AMD EPYC, Intel Xeon).", "r²SCAN relaxation in our DFT code, 2 runs (173 to 223 atoms): 599 to 619 s each on 16 vCPUs (AMD EPYC).", "r²SCAN single point in our DFT code (223 atoms): 732 s on 60 vCPUs (AMD EPYC).", "r²SCAN single point in our DFT code (173 atoms): 335 s on 16 vCPUs (AMD EPYC)."]}